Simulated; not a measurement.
{"formula": "SrCaMgAs2", "space_group": "Cmc2_1", "property": "spontaneous polarisation and its reversal", "method": {"name": "r²SCAN+rVV10, by the Berry phase along a path from a relaxed non-polar structure, at 0 K", "program": "The DFT code, with our own scripts for that structure, the path, the branch and the barrier", "known_error": "In our tests on 22 ferroelectric phases, the polarisation at 0 K was typically 28% from the one measured at finite temperature and usually too high, by half or more in all five with barriers under 5 meV per atom. At worst it was 6.6 times the measured one in SrBi₂Ta₂O₉ and 3.5 times in Sn₂P₂S₆, or 1.9 and 2.3 times other published values, which we took up only after seeing those misses. No measurement tests the barrier or the field."}, "notes": ["The polarisation is the change from the reference, a non-polar structure halfway to the reversed crystal, on the one branch that the Berry phase follows over 6 points of a path from there to the crystal, which are interpolated and not relaxed. It is the charge that this route carries, and one that moves other atoms, or turns whole molecules, can give another size or the opposite sign.", "The reference was relaxed with its symmetry held, and is given with its own axes, origin and order of sites.", "The shifts of the crystal's sites run from the reference to the crystal, and are measured from the mean of the As atoms.", "The reference is the top of the path. Another route could be easier.", "The ideal field comes from the path's steepest slope of the energy against the polarisation, with the whole crystal turning over at once. Real crystals switch at far lower fields, by moving the walls between domains, if they don't break down first.", "The search went on to far references, which take a large shear, or a shift of over 1.2 Å for some atom or 0.56 Å as a root mean square.", "References were sought only in the crystal's primitive cell. An antipolar order that needs a larger cell wasn't tried, and could lie far lower, even below the crystal.", "The remaining notes are on the crystal's structure and ground state.", "The gap in r²SCAN+rVV10 is typically 20 to 30% too narrow, by our tests."], "values": {"spontaneous_polarisation_μC_per_cm2": 17.9, "switching_barrier_upper_bound_meV_per_atom": 55.7, "polar_well_depth_upper_bound_meV_per_atom": 55.7, "ideal_switching_field_upper_bound_MV_per_cm": 31.6, "its_components_along_the_axes_μC_per_cm2": {"c": 17.9}, "quanta_between_branches_μC_per_cm2": {"c": 43.1}, "shifts_along_the_polarisation_Å": {"Sr": -0.24, "Ca": 0.18, "Mg": 0.79, "As1": 0.1, "As2": -0.1}, "reference_band_gap_eV": 0.31, "reference_energy_above_the_crystal_meV_per_atom": 55.7, "reference_structure": {"space_group": "Cmcm", "cell": {"a": 4.491, "b": 17.018, "c": 6.763}, "sites": [["Sr", "4c", 0, 0.1959, 0.25], ["Ca", "4a", 0, 0, 0], ["Mg", "4c", 0, 0.4036, 0.25], ["As", "4c", 0, 0.5613, 0.25], ["As", "4c", 0, 0.8324, 0.25]]}}, "structure": {"cell": {"a": 4.376, "b": 16.999, "c": 7.066}, "sites": [["Sr", "4a", 0, 0.1994, 0], ["Ca", "4a", 0, 0.0282, 0.309], ["Mg", "4a", 0, 0.404, 0.1455], ["As", "4a", 0, 0.1695, 0.5476], ["As", "4a", 0, 0.4419, 0.519]], "relaxed_in": "r²SCAN+rVV10", "starting_structure": "a calculated one, made by putting other elements into a structure from the Materials Project or the Crystallography Open Database and relaxing it with the learned potential PET-OMat"}, "ground_state": {"method": "r²SCAN+rVV10", "program": "dft", "energy_above_hull_meV_per_atom": 0, "magnetic_order": "none"}, "notes_on_the_results": {"notes": ["The path has a gap at every point that was calculated.", "A far one, in space group Cmcm, lies 575 meV per atom above the crystal. It gives no polarisation, since it has no gap, or one under 0.15 eV, in r²SCAN+rVV10 (whose gaps are usually too narrow)."]}, "run_times": {"this_property": ["r²SCAN+rVV10 relaxation, 2 runs (10 atoms, 40 k-points): 18 s (7 steps) and 36 s (12 steps) on 4 vCPUs (AMD EPYC).", "r²SCAN+rVV10 relaxation, 3 runs (10 atoms): from 10 s (80 k-points, 2 steps) to 27 s (336 k-points, 5 steps) on 16 vCPUs (AMD EPYC), summing to 52 s.", "r²SCAN+rVV10 single point (10 atoms, 162 k-points): 21 s on 4 vCPUs (AMD EPYC).", "r²SCAN+rVV10 single point (10 atoms, 336 k-points): 13 s on 16 vCPUs (AMD EPYC).", "r²SCAN+rVV10 single point with band energies (10 atoms, 120 k-points, bands at 99 k-points): 10 s on 16 vCPUs (AMD EPYC).", "r²SCAN+rVV10 single point with band energies (10 atoms, 120 k-points, bands at 15 k-points): 14 s on 4 vCPUs (AMD EPYC).", "r²SCAN+rVV10 single point with Berry-phase polarisation, 6 runs (10 atoms, 245 k-points): 22 to 30 s each on 4 vCPUs (AMD EPYC), summing to 2.7 min.", "Together these used 37 vCPU-minutes."]}}